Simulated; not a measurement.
{"formula": "PbBi2Po2S2", "space_group": "R-3m", "property": "refractive index and optical absorption", "method": {"name": "r²SCAN with spin–orbit coupling, by independent particles, without excitons, local fields or phonons", "program": "dft"}, "notes": ["Optical spectrum by independent particles, in the DFT code with r²SCAN and spin–orbit coupling, on the structure that r²SCAN+rVV10 relaxed, without excitons, local fields or phonons. Each transition is smeared by 0.1 eV, which limits how well an onset is placed.", "Local fields would lower the index and the absorption most for light polarised perpendicular to its layers.", "The remaining notes are on the crystal's structure and ground state.", "Nearly all the compounds of Po from which the hull is built are copies of like elements' compounds, so a missing competing phase is likelier than usual.", "The ground state's two gaps alone don't show whether spin–orbit coupling has inverted the bands.", "Without spin–orbit coupling, the gap in r²SCAN+rVV10 of a compound of Pb, Bi or Po can be far wider than the real one, as it is in PbTe and Bi₂Te₃.", "With spin–orbit coupling a gap in r²SCAN+rVV10 is usually too narrow, unless the bands are inverted, so it needn't be nearer the real one than the gap without."], "caution": "Some of these results are doubtful; see the notes after them.", "structure": {"cell": {"a": 4.291, "c": 40.824}, "sites": [["Pb", "3a", 0, 0, 0], ["Bi", "6c", 0, 0, 0.4161], ["Po", "6c", 0, 0, 0.1286], ["S", "6c", 0, 0, 0.2927]], "relaxed_in": "r²SCAN+rVV10", "starting_structure": "a calculated one, made by putting other elements into a structure from the Materials Project or the Crystallography Open Database, with its cell estimated from like compounds, by learned potentials and a fit to DFT's volumes"}, "values": {"refractive_index_at_589_nm": null, "onset_of_direct_absorption_at_1_per_μm_eV": null}, "ground_state": {"method": "r²SCAN+rVV10", "program": "dft", "energy_above_hull_meV_per_atom": 0, "magnetic_order": "none"}, "notes_on_the_results": {"notes": ["Since the spectrum couldn't be moved to HSE06's gap, none of the figures in these notes is given as a value.", "The coupling has inverted r²SCAN's bands, as their symmetry shows, so the gap has closed and opened again. A shift would move such a gap the wrong way. So the spectrum isn't moved to HSE06's gap. r²SCAN's least direct gap is 0.16 eV with the coupling and 0.41 without, and its band gap 0.06 and 0.41.", "Averaged over polarisations, absorption reaches 1 per μm (10⁴ cm⁻¹) at 0.16 eV, which is 0.10 eV above the band gap of 0.06 eV, and 10 per μm at 0.52 eV. At 589 nm (2.10 eV) it is 72 per μm.", "Some polarisation reaches 1 per μm at 0.16 eV, and at 0.25 eV all of them do, a spread of 0.09 eV. By axis, it is first reached at 0.16 eV across c and 0.25 eV along c.", "Up to 7 eV, the mean ε₂, smoothed by 0.1 eV, has peaks of 26 at 0.3 eV and 28 at 2.0 eV.", "With the ions held, the mean permittivity is 54.94 in the static limit, for a long-wave index of 7.41 and a birefringence of 2.962. At 589 nm the mean refractive index is 4.14 (4.07 across c and 4.28 along c), with a birefringence of 0.204. That photon's energy lies above the direct gap, so the index there is the real part of a complex one, and can change fast with the wavelength. The mean index doesn't rise from 656 nm to 486, where it is 4.73 and 3.45, so it has no Abbe number.", "Sunlight (AM1.5G) offers 69.0 mA/cm² above the band gap of 0.06 eV, of which a film 500 nm thick on a mirror, with no reflection at its front, absorbs 69.0 by direct transitions. With only the radiative loss of a perfect absorber with that gap, the film's efficiency would be 0.1%.", "Without the coupling, by the same functional and shift, absorption would reach 1 per μm at 0.88 eV, which is 0.47 eV above its band gap of 0.41 eV; at 589 nm the absorption would be 57 per μm and the index 5.96; the film's efficiency would be 7.9%."], "on_the_method": {"known_error": "Our tests don't cover a spectrum that fails its checks."}}, "run_times": {"this_property": ["r²SCAN single point, 2 runs (7 atoms): 9 s (196 k-points) and 10 s (49 k-points) on 4 vCPUs.", "r²SCAN single point with band energies, 2 runs (7 atoms, 49 k-points): 4 s (bands at 23 k-points) and 6 s (bands at 42 k-points) on 4 vCPUs (AMD EPYC 9R45).", "HSE06 single point with band energies (7 atoms, 100 k-points, bands at 4 k-points): 2.0 min on 16 vCPUs (Intel Xeon Platinum 8488C).", "r²SCAN+SOC single point with band energies (7 atoms, 49 k-points, with a search for the band edges over many further k-points): 4.1 min on 16 vCPUs (Intel Xeon).", "r²SCAN+SOC ground state and band symmetries (7 atoms, 6×6×6 k-mesh): 63 s on 16 vCPUs (Intel Xeon).", "r²SCAN+SOC single point with independent-particle optics (7 atoms, 196 k-points, 5,292-point k-mesh for the optics, 78 empty bands): 44 min on 16 vCPUs (Intel Xeon).", "r²SCAN single point with independent-particle optics (7 atoms, 196 k-points, 5,292-point k-mesh for the optics, 39 empty bands): 2.5 min on 16 vCPUs (Intel Xeon).", "r²SCAN single point with independent-particle optics (7 atoms, 100 k-points, 39 empty bands, k·p interpolation between the k-points): 3.8 min on 4 vCPUs (Intel Xeon).", "Together these used 15 vCPU-hours."]}}